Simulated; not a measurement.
{"formula": "NiGeSbO6", "space_group": "P-31c", "property": "Mössbauer parameters", "of": {"nucleus": "121Sb"}, "method": {"name": "r²SCAN", "program": "dft", "known_error": "In our tests its isomer shifts missed 16 measured ones by 0.5 mm/s on average, and its quadrupole couplings missed 83 measured ones of various elements, three of them Sb's, by 10% in the median."}, "notes": ["The parameters are for atoms at rest. Velocities are for the γ ray of 37.13 keV. They are calculated without the U, on the structure and in the magnetic order that r²SCAN+U gave. The coupling is eQVzz, for the ground level's tabulated quadrupole moment Q of −543 mb (Stone, IAEA, INDC(NDS)-0833, 2021).", "The hyperfine field rests on the calculated magnetic order, leaves out its orbital and dipolar parts, and isn't given as a value. At Sb in Pd₂MnSb it was 15% too large (Phys. Rev. C 13, OSTI 7362589).", "The isomer shift is against InSb, from the density at the nucleus by a straight line that is fitted to the measured shifts of 16 sites. In our tests that line put InSb itself at +0.47 mm/s, and not at zero. How well it ranks similar crystals hasn't been tested.", "Spin–orbit coupling is left out, which can move the gradients at and beside Sb. In our tests it moved some heavy elements' by next to nothing, and Bi's in Bi₂Se₃ by over half.", "The gradients are those of the magnetic state, whose order, uneven filling of the orbitals or slight distortion can give a site a gradient or an asymmetry that the structure's symmetry forbids.", "The remaining notes are on the crystal's structure and ground state.", "In our tests on oxides, the gap in r²SCAN with a U missed measured ones by 0.5 eV on average, and was about as often too wide as too narrow.", "r²SCAN+U can choose the wrong magnetic order, or give one to a crystal that really has none."], "caution": "The crystal's structure or ground state is in some doubt; see the notes after the results.", "structure": {"cell": {"a": 5.058, "c": 8.579}, "sites": [["Ni", "2b", 0, 0, 0], ["Ge", "2c", "1/3", "2/3", 0.25], ["Sb", "2d", "2/3", "1/3", 0.25], ["O", "12i", 0.0138, 0.3562, 0.1301]], "relaxed_in": "r²SCAN+U (U = 2.4 eV on Ni)", "starting_structure": "a calculated one from the Alexandria database"}, "values": {"sites": {"Sb": {"isomer_shift_mm_per_s": 7.76, "quadrupole_coupling_mm_per_s": -3.3, "Vzz_1e21_V_per_m2": 7.53, "asymmetry": 0.8, "Vzz_axis": "at 69° to its shortest bond (to O)", "contact_hyperfine_field_T": null}}}, "ground_state": {"method": "r²SCAN+U", "program": "dft", "energy_above_hull_meV_per_atom": 171, "magnetic_order": "antiferromagnetic"}, "notes_on_the_results": {"notes": ["At Sb the calculation gives a contact hyperfine field of size 6.1 T.", "By Löwdin's projections, Sb's valence shell holds 0.99 s and 1.74 p electrons, of which the p orbital along the axis of Vzz holds 0.58 electrons, and the two across it 0.58 each on average. These counts move charge from anions to cations, so they compare only between sites with like neighbours, and to about 0.03 electron. In our tests an imbalance of under 0.2 electron followed the gradient poorly. In a few test crystals an s electron was worth about −19 mm/s of shift, and a p electron +1.", "The remaining notes are on the crystal's structure and ground state.", "In its magnetic order, a distortion strains the crystal by up to 2.8% and shifts atoms by up to 0.08 Å, which is averaged out in the structure that is given.", "The electrons with a U may settle in several states, and this is the lowest that a search found in this cell.", "The ground state's band edges weren't searched for again with spin–orbit coupling, so its gap with that may be too wide."]}, "run_times": {"this_property": ["r²SCAN single point, 3 runs (36 atoms, spin-polarised): from 34 s (24 k-points) to 2.8 min (224 k-points) on 16 vCPUs (AMD EPYC), summing to 5.6 min.", "r²SCAN single point with electric field gradients, 2 runs (36 atoms, spin-polarised): 83 s (144 k-points) and 2.4 min (270 k-points) on 16 vCPUs (AMD EPYC).", "Together these used 2.5 vCPU-hours."]}}